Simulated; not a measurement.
{"formula": "FeRhO4", "space_group": "P2_1/c", "property": "magnetic ground state among collinear orders", "method": {"name": "r²SCAN+U (U = 2.5 eV on Fe)", "program": "dft", "known_error": "On oxides and halides with a U in our tests, it told rightly whether a magnet has a net moment or is an antiferromagnet in 158 of 184, missed measured ordered moments by 0.3 μB on average, and gave an order to 10 of 11 that really have none. Its competing phases and elements may have used one too. Put on one zero, their energies agreed within 0.13 meV per atom in nine of ten, but about one magnetic run in fifty ended in another state."}, "notes": ["The moments are spins alone, and a site's is that within a sphere whose radius is about 0.4 of its atom's shortest bond. That holds only a third to three quarters of a 4d or 5d ion's spin.", "A label such as O1 counts that element's sites, in the structure's order.", "The polarisation is averaged over about 0.1 eV.", "Moments that are too large can reverse the polarisation's sign, as they do in iron."], "caution": "Some of these results are doubtful; see the notes after them.", "structure": {"cell": {"a": 5.456, "b": 4.459, "c": 5.458, "beta": 111.89}, "sites": [["Fe", "2a", 0, 0, 0], ["Rh", "2d", 0.5, 0, 0.5], ["O", "4e", 0.1586, 0.2022, 0.3477], ["O", "4e", 0.3443, 0.7089, 0.6584]], "relaxed_in": "r²SCAN+U (U = 2.5 eV on Fe)", "starting_structure": "a calculated one from the Alexandria database"}, "values": {"magnetic_order": "ferrimagnetic", "kind_of_order_is_decided_in_this_method": true, "net_moment_μB_per_formula_unit": 3.02, "magnetisation_T": 0.57, "site_moments_μB": {"Fe": 3.75, "Rh": -0.62, "O1": -0.04, "O2": -0.11}, "spin_polarisation_at_fermi_level_percent": 72, "list_of_orders": [{"order": "parallel spins on Fe with Rh opposed", "energy_meV_per_magnetic_atom": 0}, {"order": "spins opposed in half of the Fe–Fe pairs at 3.52 Å, none at 4.46 Å and all at 5.46 Å", "energy_meV_per_magnetic_atom": 11.3}, {"order": "spins opposed in half of the Fe–Fe pairs at 3.52 Å, all at 4.46 Å and half at 5.46 Å (0.4 μB on Rh)", "energy_meV_per_magnetic_atom": 15.0}, {"order": "spins opposed in none of the Fe–Fe pairs at 3.52 Å, none at 4.46 Å and half at 5.46 Å (0.4 μB on Rh)", "energy_meV_per_magnetic_atom": 17.2}, {"order": "spins opposed in all of the Fe–Fe pairs at 3.52 Å, none at 4.46 Å and half at 5.46 Å (0.4 μB on Rh)", "energy_meV_per_magnetic_atom": 27}]}, "ground_state": {"method": "r²SCAN+U", "program": "dft", "energy_above_hull_meV_per_atom": 80}, "notes_on_the_results": {"notes": ["By their coarse meshes of k-points, the list's energies can be several meV off.", "Spins are opposed in all of the Fe–Rh pairs at 3.06 Å and in all at 3.52 Å.", "This is the lowest state found from 19 collinear starts. The list's distances and energies, per Fe or Rh atom, are from rougher runs with fewer k-points, on the structure relaxed from parallel spins. With the two compared states relaxed and with the full k-points, the best other state of short period whose large spins aren't parallel lies 13.2 meV per Fe or Rh atom higher. An order that turns over less often, as with two layers up and two down, lies closer to parallel spins, at +6.3 meV per Fe or Rh atom with the full k-points, but isn't counted as the best other state. At least one more order whose period is longer than the shortest in its direction lies closer too, and isn't counted either. The list leaves out further states, from +17.4 up.", "The electrons with a U may settle in several states, and this is the lowest that a search found in this cell. A run that starts from free atoms' orbitals, with high parallel spins, ends instead in another metallic state. That lies 7 meV per atom above the lowest state that a search of the orbitals finds, with both on a starting guess that a learned potential had relaxed and DFT hadn't.", "The minority spin has a gap of 1.13 eV, with the Fermi level within 0.05 eV of its lower edge.", "The crystal comes out as a metal with its U, which suits insulators: a U favours moments, and an order of charges or orbitals that would open a gap can be missed.", "The ground state leaves out spin–orbit coupling, which is strong on Rh, and can change or remove the moments, and with them the order and any gap."]}}